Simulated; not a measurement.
{"formula": "TaRh2", "space_group": "Pnma", "property": "lattice thermal conductivity", "of": {"temperature_K": 300}, "method": {"name": "the phonons' Boltzmann equation with three-phonon, four-phonon and isotope scattering but none by electrons, and wave-like tunnelling between branches, on forces from r²SCAN", "program": "The DFT code, phono3py 4.13 and FourPhonon 1.3, with our own scripts for the force constants", "known_error": "In our test on six metals, against the lattice's part in published calculations that have the electrons' scattering, three came within 15% and three were about 2 to 4 times too high, and four carbides and nitrides that we checked for their high values were 4 to 9 times too high."}, "notes": ["Its metals are perfectly ordered here, and a real alloy of them may not be. The conductivity is the ordered model's. Scattering by disorder is left out, so the disordered alloy's may be several times lower, above all where it mixes unlike masses.", "The conductivity is a mean over directions, for the perfect lattice as it is at 0 K, whether or not that survives to this temperature.", "The force constants were fitted to the forces in 118 randomly displaced supercells, without the long-range forces of Born charges, which need a gap.", "In r²SCAN the crystal has no gap, or one of under 0.1 eV. Heat that electrons carry, which is most of a good metal's, is left out, and so is their scattering of phonons. In our test, InAs, InSb and black phosphorus, whose calculated gaps are under 0.1 eV, came within 13% of their measured conductivities. Cu, TiC and θ-TaN came within 15% of the lattice's part in published calculations that have that scattering, but W was 4 times as high. Al was about 2 to 3.5 times as high as published even without it. TiN, HfN, TaC and NbC, which were checked for their high values, were 4 to 9 times as high as published lattice parts.", "The strongest bonds set the cubic forces' share, which says little of a loosely held atom.", "The carriers' medians are weighted by the heat that each mode carries, and that of the free path needn't be the product of the other two. These medians follow whichever modes still carry the heat, so more scattering can raise them.", "Branches are counted from the lowest at each wavevector.", "The phonons' mesh has 693 wavevectors, and a listed mode's share of the heat is that of all its equivalent wavevectors together. The modes nearest Γ also stand for the longer waves that the mesh misses, so their shares, and those of the lowest frequencies, depend on the mesh.", "Tunnelling between branches is in the conductivity, and is left out of the shares of the heat and of the medians.", "The grains' walls are taken to scatter every phonon.", "The heat capacity and the diffusivity too are the vibrations' alone.", "The supercells' electrons are smeared by 0.2 eV, which weakens any anomaly that comes from the Fermi surface.", "Wavevectors q are in the reciprocal axes of the conventional cell.", "The values leave out spin–orbit coupling."], "caution": "The crystal's structure or ground state is in some doubt; see the notes after the results.", "structure": {"cell": {"a": 5.38, "b": 4.19, "c": 8.043}, "sites": [["Ta", "4c", 0.1756, 0.25, 0.1078], ["Rh", "4c", 0.0604, 0.25, 0.7822], ["Rh", "4c", 0.1588, 0.25, 0.4344]], "relaxed_in": "r²SCAN", "starting_structure": "a calculated one from the Materials Project"}, "values": {"conductivity_W_per_m_K": 3.9, "conductivity_by_axis_W_per_m_K": {"a": 5.0, "b": 2.9, "c": 3.8}, "isotopically_pure_conductivity_W_per_m_K": 3.9, "conductivity_in_100_nm_grains_W_per_m_K": 3.2, "lattice_thermal_diffusivity_mm2_per_s": 1.5, "isochoric_heat_capacity_MJ_per_m3_K": 2.62, "heat_carriers": {"median_free_path_nm": 9.7, "median_speed_km_per_s": 1.9, "median_lifetime_ps": 5.1, "percent_of_heat_capacity_that_carries_half_the_heat": 2.8}, "frequency_below_which_heat_is_carried_cm-1": {"50%": 69, "90%": 163}, "percent_of_heat_by_frequency_cm-1": {"0 to 40": 24, "40 to 60": 20, "60 to 80": 12, "80 to 100": 9, "100 to 120": 7, "120 to 140": 8, "140 to 160": 9, "160 to 180": 6, "180 to 200": 3, "over 200": 2}, "percent_of_heat_by_branch": {"1": 13, "2": 17, "3": 20, "4": 5, "5": 7, "6": 2, "7 to 36": 36}, "modes_that_carry_the_most_heat": [{"branch": 3, "at": "q = (0, 0, 1/7)", "equivalent_wavevectors": 2, "frequency_cm-1": 31, "speed_km_per_s": 5.2, "lifetime_ps": 38, "percent_of_heat": 2.9}, {"branch": 3, "at": "q = (1/9, 0, 0)", "equivalent_wavevectors": 2, "frequency_cm-1": 36, "speed_km_per_s": 5.1, "lifetime_ps": 30, "percent_of_heat": 2.8}, {"branch": 3, "at": "q = (1/9, 0, 1/7)", "equivalent_wavevectors": 4, "frequency_cm-1": 43, "speed_km_per_s": 4.7, "lifetime_ps": 23, "percent_of_heat": 2.8}, {"branch": 3, "at": "q = (1/9, 1/11, 1/7)", "equivalent_wavevectors": 8, "frequency_cm-1": 56, "speed_km_per_s": 4.3, "lifetime_ps": 12, "percent_of_heat": 2.4}, {"branch": 3, "at": "q = (1/9, 1/11, 0)", "equivalent_wavevectors": 4, "frequency_cm-1": 50, "speed_km_per_s": 4.8, "lifetime_ps": 15, "percent_of_heat": 2.1}, {"branch": 3, "at": "q = (0, 1/11, 1/7)", "equivalent_wavevectors": 4, "frequency_cm-1": 45, "speed_km_per_s": 4.7, "lifetime_ps": 14, "percent_of_heat": 1.8}, {"branch": 5, "at": "q = (1/9, 1/11, 2/7)", "equivalent_wavevectors": 8, "frequency_cm-1": 75, "speed_km_per_s": 4.2, "lifetime_ps": 8.4, "percent_of_heat": 1.3}, {"branch": 2, "at": "q = (1/9, 1/11, 1/7)", "equivalent_wavevectors": 8, "frequency_cm-1": 31, "speed_km_per_s": 2.7, "lifetime_ps": 16, "percent_of_heat": 1.2}], "heat_capacity_weighted_anharmonic_linewidth_percent_of_frequency": 1.3, "cubic_forces_at_classical_thermal_displacements_percent_of_harmonic": 15, "four_phonon_percent_of_heat_carrying_phonons_scattering": 6, "tunnelling_percent_of_conductivity": 6}, "ground_state": {"method": "r²SCAN", "program": "dft", "energy_above_hull_meV_per_atom": 12, "magnetic_order": "none"}, "notes_on_the_results": {"notes": ["The conductivity would be 6% higher without four-phonon scattering, and 2% lower in the relaxation-time approximation.", "Our own correction for the longest sound waves, which phono3py's mesh samples poorly, gives 9% of the conductivity.", "Tunnelling isn't calculated again for the mean values without four-phonon scattering, with one isotope of each element and in grains, but is held at 0.23 W/(m K).", "A separate calculation of its harmonic spectrum, by frozen waves, found no imaginary mode at its own wavevectors.", "The remaining notes are on the crystal's structure and ground state.", "The crystal lies 12 meV per atom above another structure of this formula, one from our own calculations in space group I4_1/amd."]}, "run_times": {"this_property": ["Drawing of randomly displaced supercells: 2 s on 4 vCPUs (Intel Xeon).", "r²SCAN single point, 122 runs: from 22 s (36 atoms, 30 k-points) to 2.5 min (60 atoms, 4×4×4 k-mesh) on 16 vCPUs, summing to 1.7 h.", "phono3py and FourPhonon, phonon Boltzmann transport with three-phonon scattering and randomly sampled four-phonon processes, after a fit of force constants to given forces (12 atoms, 693 three-phonon q-points): 4.1 min on 16 vCPUs (AMD EPYC).", "Together these used 28 vCPU-hours."]}}